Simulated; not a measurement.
{"material": "amorphous SiO₂/largely crystalline HfO₂ with an oxide layer of 75% Po and 25% Ra", "family": "dipole layers between amorphous silica and largely crystalline hafnia", "design": {"dopant": "Ra", "codopant": "Po", "share": 75}, "added_cations_1e14_per_cm2": {"Po": 5.44, "Ra": 1.81}, "method": "Learned potentials made this structure. NEP89 quenched the two films, and PET-MAD relaxed them, and then, with every mass set to 25 u, melted the middle of the stack at 5000 K, held it at 3200 K for 4.5 ps, cooled it to 1400 K in 9 ps and then to 100 K, and relaxed it. r²SCAN at 500 eV (PAW, Γ point, dipole correction) then relaxed it for up to 12 steps, towards 0.12 eV/Å. Atoms tagged 0 stayed where the potentials put them, and those tagged 2 moved as one body. The undoped stacks' and crystalline oxides' values were calculated beforehand in the DFT code, with the same PAW files. A threshold shift is the vacuum step of a blank, which is the same stack with a layer of HfO₂, less this stack's.", "check_against_measurements": "This method missed its check: for six elements, differences between mean shifts were 0.32 V off, where 0.25 was allowed and predicting no change gives 0.44. That supports a large change's direction, and not its size. The other quantities are unchecked. No measured shift was compared for Po. No measured shift was compared for Ra.", "limits": "There is no silicon channel, gate metal or fixed charge, and the layer was put at the interface by hand. The potentials have no explicit long-range electrostatics. PET-MAD's energies favour large dipoles more than r²SCAN's do, so it probably exaggerates differences between layers. The slab's free faces can set its gap. The melt's height is fixed by an assumed volume for each oxide, which the added thickness mostly repeats.", "note": "This is one small glass. Its step scatters from glass to glass by 0.6 to 1.2 V, depending on the layer, so only the mean of many is a prediction. A state's shares are as the DFT code divides it among the atoms, and another division would give other shares.", "zero_of_the_shifts": "The blank only adds HfO₂ to HfO₂, which should shift nothing, yet its vacuum step lies 0.26 ± 0.05 V from that of the stack with no layer, for an unknown cause. So the zero of these shifts is unsure by about that much, and those from the blank were mostly more negative than the measured ones.", "threshold_shift_of_all_cells_V": {"mean": -1.266, "standard_error": 0.074, "cells": 126, "mean_from_the_stack_with_no_layer": -0.997}, "r2SCAN": {"vacuum_step_hafnia_less_silica_eV": -0.364, "slab_gap_eV": 2.492, "highest_filled_state_shares": {"O": 0.95, "Si": 0.0, "Hf": 0.04, "Po": 0.0, "Ra": 0.0}, "lowest_empty_state_shares": {"O": 0.48, "Si": 0.03, "Hf": 0.03, "Po": 0.45, "Ra": 0.01}, "threshold_shift_V": -1.136, "largest_force_left_eV_per_angstrom": 0.157, "dopants": {"Po": {"effective_coordination_number": 3.6, "oxygen_bond_angstrom": 2.067, "share_of_its_oxygens_on_Si": 0.44, "share_of_its_oxygens_on_Hf": 0.39}, "Ra": {"effective_coordination_number": 7.12, "oxygen_bond_angstrom": 2.808, "share_of_its_oxygens_on_Si": 0.27, "share_of_its_oxygens_on_Hf": 0.87}}, "Si_O_Si_bridges": 42, "oxygens_on_one_Si": 12, "O_O_bonds": 0}, "structure_from_the_learned_potentials": {"cell_angstrom": [10.5, 10.5, 30.0], "elements": "O Si O O O O Si O O O Si O O O Si O O Si O Si O Si O O O Si O Si Si O Si Si O O O O Si O O O O O Si O O O O O Si Si Si Si O O O O O O O O Si O O Si Si Si O O Si O Si O O Hf O Hf Hf Hf Hf O Hf O Hf Hf O O Hf O Hf O Hf O Hf O O Hf O O O Hf O Hf O O O O O O O O O O Hf O O O O O O O O O O O Hf Hf Hf O Hf O O Hf O O O O Hf O Hf O Hf O O O Po O O Po Po O O O Po O Ra O O Po O O O O O O Po Ra", "tags": "0101000010011010010001010111010000100011110111101101010110111110100100111122112212211212121122221111122122211221212221111222122111121211122221211111111111111111111111", "positions_angstrom": [[2.121, 7.28, 5.324], [6.622, 8.527, 10.045], [10.264, 1.556, 8.059], [8.235, 7.699, 16.473], [2.691, 8.242, 7.813], [8.355, 8.876, 6.878], [4.831, 10.38, 6.207], [0.05, 10.174, 6.098], [9.551, 1.784, 19.075], [6.27, 8.581, 8.446], [0.687, 0.964, 6.835], [3.368, 0.555, 9.997], [1.376, 2.273, 9.951], [10.127, 7.461, 5.695], [1.024, 7.946, 11.286], [0.096, 8.623, 8.111], [5.405, 4.219, 6.474], [5.72, 5.805, 10.211], [1.073, 3.748, 7.664], [0.381, 2.865, 8.818], [3.674, 9.359, 5.629], [9.461, 3.828, 11.26], [3.021, 3.514, 5.8], [0.944, 1.148, 17.071], [0.8, 4.905, 5.34], [4.003, 5.86, 15.48], [6.902, 6.925, 10.241], [0.964, 5.482, 15.62], [0.868, 6.426, 5.907], [6.156, 4.461, 10.93], [1.425, 3.586, 6.088], [3.498, 0.993, 8.43], [4.831, 1.484, 5.733], [4.603, 10.494, 7.8], [7.793, 9.488, 10.686], [6.742, 6.724, 6.716], [9.913, 8.779, 6.648], [4.023, 2.496, 8.032], [0.919, 4.026, 16.35], [0.102, 2.981, 12.093], [6.726, 3.359, 16.116], [9.401, 5.304, 11.9], [6.857, 8.356, 6.96], [4.33, 6.273, 10.975], [0.888, 6.946, 12.542], [9.846, 3.799, 9.671], [9.038, 10.19, 13.145], [1.055, 6.288, 7.526], [6.376, 4.348, 14.861], [10.026, 6.21, 13.1], [1.317, 7.613, 8.416], [9.128, 9.938, 11.531], [0.813, 2.128, 5.685], [2.334, 8.936, 11.408], [2.126, 0.716, 7.578], [3.965, 10.496, 12.656], [1.72, 0.873, 12.072], [6.137, 9.443, 5.964], [2.457, 5.75, 14.98], [1.349, 7.138, 9.942], [2.913, 10.454, 11.41], [5.613, 2.08, 11.928], [10.456, 5.31, 14.353], [5.452, 5.758, 7.087], [6.644, 3.3, 11.914], [3.242, 7.932, 6.296], [4.287, 6.706, 6.48], [5.258, 8.906, 10.871], [4.372, 2.923, 6.489], [5.309, 5.519, 8.694], [0.598, 1.689, 11.259], [10.174, 8.757, 11.171], [6.475, 1.973, 18.662], [9.868, 8.451, 17.092], [2.582, 3.465, 22.655], [4.332, 4.879, 23.141], [4.25, 5.934, 19.182], [9.566, 3.31, 20.534], [4.332, 10.126, 23.154], [6.086, 5.991, 22.861], [6.056, 8.366, 20.436], [9.581, 3.461, 22.659], [0.832, 4.876, 23.141], [2.562, 8.468, 20.555], [2.585, 1.903, 18.964], [2.582, 0.739, 22.858], [9.554, 8.405, 20.527], [4.331, 8.752, 24.626], [0.825, 0.745, 19.324], [7.828, 3.503, 24.614], [4.345, 0.613, 19.379], [7.106, 5.737, 15.264], [9.583, 2.21, 24.243], [2.581, 8.713, 22.671], [4.328, 3.507, 24.612], [0.833, 10.124, 23.154], [9.899, 4.535, 18.995], [7.968, 9.874, 21.031], [4.452, 2.12, 20.652], [0.878, 5.883, 19.369], [5.705, 7.3, 18.757], [7.834, 4.877, 23.144], [0.832, 6.311, 24.672], [7.763, 2.069, 20.846], [4.333, 1.068, 24.671], [6.079, 3.466, 22.657], [6.08, 8.714, 22.671], [0.884, 4.642, 21.047], [7.827, 7.411, 20.464], [0.833, 1.066, 24.673], [0.835, 3.505, 24.612], [2.485, 7.214, 18.897], [2.582, 7.458, 24.25], [4.276, 4.645, 21.026], [7.838, 6.31, 24.675], [9.582, 0.734, 22.863], [6.084, 0.739, 22.861], [0.792, 9.897, 20.919], [0.813, 7.308, 20.867], [6.345, 6.998, 12.784], [9.594, 9.75, 18.817], [9.583, 5.989, 22.857], [9.58, 8.71, 22.67], [4.332, 6.312, 24.67], [6.13, 3.396, 20.526], [7.831, 10.124, 23.156], [6.082, 2.214, 24.242], [6.127, 9.996, 19.115], [2.623, 3.311, 20.556], [6.86, 3.808, 13.451], [2.623, 9.906, 19.019], [2.583, 2.215, 24.24], [4.291, 9.856, 20.992], [2.581, 5.991, 22.856], [0.87, 2.138, 20.769], [8.851, 10.334, 16.164], [7.915, 0.644, 19.503], [7.832, 1.065, 24.676], [9.584, 7.457, 24.25], [0.832, 8.752, 24.626], [6.084, 7.46, 24.252], [4.26, 7.319, 20.79], [7.828, 8.751, 24.628], [5.669, 4.498, 18.956], [10.284, 0.424, 14.919], [4.437, 0.898, 17.229], [5.442, 1.118, 14.687], [7.23, 7.688, 14.58], [6.337, 1.366, 16.605], [4.748, 4.538, 14.792], [9.839, 0.762, 10.868], [8.123, 2.952, 11.408], [2.375, 2.559, 16.741], [4.111, 5.886, 17.052], [3.189, 8.834, 16.594], [2.463, 1.542, 14.906], [4.627, 7.24, 14.852], [4.098, 1.92, 13.454], [2.51, 4.616, 19.014], [0.554, 6.709, 16.583], [9.925, 7.287, 18.765], [8.969, 7.335, 13.583], [7.835, 4.552, 20.969], [0.668, 9.216, 15.572], [4.499, 7.709, 12.389], [7.745, 5.661, 18.121]]}, "structure_after_r2SCAN": {"cell_angstrom": [10.5, 10.5, 30.0], "elements": "O Si O O O O Si O O O Si O O O Si O O Si O Si O Si O O O Si O Si Si O Si Si O O O O Si O O O O O Si O O O O O Si Si Si Si O O O O O O O O Si O O Si Si Si O O Si O Si O O Hf O Hf Hf Hf Hf O Hf O Hf Hf O O Hf O Hf O Hf O Hf O O Hf O O O Hf O Hf O O O O O O O O O O Hf O O O O O O O O O O O Hf Hf Hf O Hf O O Hf O O O O Hf O Hf O Hf O O O Po O O Po Po O O O Po O Ra O O Po O O O O O O Po Ra", "tags": "0101000010011010010001010111010000100011110111101101010110111110100100111122112212211212121122221111122122211221212221111222122111121211122221211111111111111111111111", "positions_angstrom": [[2.121, 7.28, 5.324], [6.685, 8.52, 10.036], [10.264, 1.556, 8.059], [8.447, 7.699, 16.512], [2.691, 8.242, 7.813], [8.355, 8.876, 6.878], [4.831, 10.38, 6.207], [0.05, 10.174, 6.098], [9.771, 1.716, 19.146], [6.27, 8.581, 8.446], [0.687, 0.964, 6.835], [3.399, 0.519, 9.986], [1.407, 2.239, 9.91], [10.127, 7.461, 5.695], [1.099, 7.91, 11.317], [0.096, 8.623, 8.111], [5.405, 4.219, 6.474], [5.874, 5.747, 10.178], [1.073, 3.748, 7.664], [0.381, 2.865, 8.818], [3.674, 9.359, 5.629], [9.556, 3.749, 11.327], [3.021, 3.514, 5.8], [1.089, 1.125, 17.04], [0.8, 4.905, 5.34], [4.17, 5.758, 15.487], [6.997, 6.918, 10.185], [1.172, 5.41, 15.638], [0.868, 6.426, 5.907], [6.511, 4.392, 10.71], [1.425, 3.586, 6.088], [3.498, 0.993, 8.43], [4.831, 1.484, 5.733], [4.603, 10.494, 7.8], [7.86, 9.461, 10.683], [6.742, 6.724, 6.716], [9.913, 8.779, 6.648], [4.023, 2.496, 8.032], [1.149, 3.969, 16.392], [0.239, 2.915, 12.097], [7.056, 3.207, 15.989], [9.503, 5.223, 11.975], [6.857, 8.356, 6.96], [4.577, 6.08, 11.155], [1.027, 6.86, 12.54], [9.865, 3.768, 9.716], [9.095, 10.157, 13.181], [1.055, 6.288, 7.526], [6.553, 4.26, 14.862], [10.186, 6.121, 13.148], [1.317, 7.613, 8.416], [9.186, 9.896, 11.588], [0.813, 2.128, 5.685], [2.424, 8.879, 11.45], [2.126, 0.716, 7.578], [4.076, 10.497, 12.627], [1.807, 0.823, 12.056], [6.137, 9.443, 5.964], [2.641, 5.639, 14.935], [1.39, 7.14, 9.938], [2.997, 10.4, 11.412], [5.632, 2.159, 11.837], [10.636, 5.214, 14.389], [5.452, 5.758, 7.087], [6.756, 3.28, 11.849], [3.242, 7.932, 6.296], [4.287, 6.706, 6.48], [5.292, 8.834, 10.844], [4.372, 2.923, 6.489], [5.309, 5.519, 8.694], [0.681, 1.621, 11.235], [10.232, 8.691, 11.247], [6.827, 1.932, 18.46], [10.084, 8.387, 17.164], [2.767, 3.417, 22.698], [4.517, 4.831, 23.184], [4.437, 5.88, 19.232], [9.747, 3.252, 20.58], [4.517, 10.078, 23.198], [6.271, 5.943, 22.904], [6.226, 8.328, 20.464], [9.766, 3.413, 22.702], [1.017, 4.828, 23.184], [2.737, 8.395, 20.621], [2.726, 1.841, 18.962], [2.767, 0.691, 22.902], [9.721, 8.334, 20.588], [4.516, 8.704, 24.669], [1.001, 0.669, 19.413], [8.013, 3.455, 24.657], [4.481, 0.523, 19.376], [7.271, 5.666, 15.261], [9.768, 2.162, 24.286], [2.766, 8.665, 22.714], [4.514, 3.459, 24.655], [1.018, 10.076, 23.198], [10.122, 4.445, 19.04], [8.16, 9.833, 21.044], [4.662, 2.063, 20.581], [1.063, 5.804, 19.436], [5.816, 7.305, 18.764], [8.019, 4.829, 23.188], [1.017, 6.263, 24.715], [7.893, 2.016, 20.81], [4.518, 1.02, 24.714], [6.264, 3.418, 22.7], [6.265, 8.666, 22.714], [1.082, 4.572, 21.09], [7.99, 7.37, 20.487], [1.018, 1.018, 24.716], [1.02, 3.457, 24.655], [2.666, 7.142, 18.964], [2.767, 7.41, 24.293], [4.461, 4.584, 21.064], [8.023, 6.262, 24.718], [9.767, 0.686, 22.906], [6.269, 0.691, 22.904], [0.98, 9.832, 20.972], [0.99, 7.243, 20.926], [6.594, 7.26, 12.74], [9.813, 9.684, 18.86], [9.768, 5.941, 22.9], [9.765, 8.662, 22.713], [4.517, 6.264, 24.713], [6.311, 3.389, 20.588], [8.016, 10.076, 23.2], [6.268, 2.166, 24.285], [6.293, 9.988, 19.131], [2.812, 3.246, 20.602], [6.869, 3.943, 13.332], [2.776, 9.829, 19.049], [2.768, 2.167, 24.284], [4.46, 9.804, 21.007], [2.766, 5.943, 22.899], [1.078, 2.066, 20.836], [9.024, 10.39, 16.298], [8.113, 0.588, 19.494], [8.018, 1.017, 24.719], [9.769, 7.409, 24.293], [1.017, 8.704, 24.669], [6.269, 7.412, 24.295], [4.45, 7.252, 20.854], [8.012, 8.703, 24.671], [5.822, 4.423, 18.969], [10.492, 0.445, 15.114], [4.593, 0.863, 17.216], [5.574, 1.309, 14.594], [7.438, 7.609, 14.641], [6.508, 1.265, 16.554], [4.912, 4.382, 14.94], [9.935, 0.68, 10.864], [8.267, 2.815, 11.547], [2.578, 2.502, 16.793], [4.205, 5.88, 17.058], [3.353, 8.595, 16.741], [2.618, 1.599, 14.912], [4.817, 7.093, 14.787], [4.166, 1.924, 13.392], [2.701, 4.539, 19.051], [0.807, 6.683, 16.561], [10.138, 7.214, 18.795], [9.161, 7.255, 13.671], [8.026, 4.499, 20.989], [0.843, 9.21, 15.622], [4.683, 7.648, 12.407], [7.944, 5.576, 18.132]]}, "run_times": ["melt and quench of 2 cells with the learned potential PET-MAD, 64 runs (166 atoms): 2,063 to 6,003 s each on 4 vCPUs (AMD EPYC, Intel Xeon).", "r²SCAN relaxation, 128 runs (166 atoms): 557 to 3,109 s each on 16 vCPUs (AMD EPYC, Intel Xeon).", "HSE06 single point, 4 runs (166 atoms): 847 to 1,569 s each on 16 vCPUs (AMD EPYC, Intel Xeon)."]}